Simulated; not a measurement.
{"formula": "SrFeNiAs2", "space_group": "I-4m2", "property": "Bader charges", "method": {"name": "r²SCAN, with Bader's analysis of the density", "program": "our DFT code", "known_error": "In our tests on over 100 crystals, our DFT code's and VASP's mean charges of an element differed by 0.01 e in the median, and by about 0.3 e at most, in perchlorates, where our DFT code's match a calculation with all the electrons."}, "notes": ["A Bader charge is not an oxidation state: in a salt it's usually smaller, and in an alloy it also counts how the atoms share the space.", "Our own script averages the atoms' charges, and gives any maximum of the density on a bond between two like atoms of a non-metal or metalloid to those atoms.", "Electrons between the atoms, as in an electride, count as an atom's unless the density has a maximum there.", "The remaining notes are on the crystal's structure and ground state.", "r²SCAN can give a metal moments that are too large, or that the real one lacks, and can choose the wrong order."], "structure": {"cell": {"a": 4.017, "c": 11.758}, "sites": [["Sr", "2a", 0, 0, 0], ["Fe", "2c", 0, 0.5, 0.25], ["Ni", "2d", 0, 0.5, 0.75], ["As", "4e", 0, 0, 0.3563]], "relaxed_in": "r²SCAN", "starting_structure": "a calculated one from the Open Quantum Materials Database"}, "values": {"mean_charges_e": {"Sr": 1.44, "Fe": 0.5, "Ni": -0.03, "As": -0.95}, "mean_basin_volumes_Å3": {"Sr": 18.9, "Fe": 12.7, "Ni": 13.8, "As": 24.7}}, "ground_state": {"method": "r²SCAN", "program": "our DFT code", "energy_above_hull_meV_per_atom": 0, "magnetic_order": "antiferromagnetic"}, "run_times": {"this_property": ["Our DFT code, r²SCAN single point with Bader charges (10 atoms, 560 k-points, spin-polarised): 78 s on 16 vCPUs (AMD EPYC)."]}}